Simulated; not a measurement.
{"formula": "MgZn3Se4", "space_group": "P-43m", "property": "core-level shift in X-ray photoemission", "of": {"line": "Mg 2p", "reference": "magnesium, in space group 194"}, "method": {"name": "r²SCAN without spin–orbit coupling, with a core electron taken out of one atom in a supercell of 32 atoms, and the valence electrons relaxed (ΔSCF). Our own script subtracts the reference crystal's result", "program": "VASP 6.6.1, with our DFT code and pydefect 0.10.1 for a charged supercell's images", "known_error": "In our tests on 31 lines of mostly covalent crystals with a gap and no oxygen or halogen, it missed the measured shifts by 0.3 eV on average, usually too high, and by about 0.9 in diamond, AlN and ZnS, while in ionic oxides most shifts were about 1 eV too high."}, "notes": ["The hole leaves the supercell charged. The screening part includes a correction of +0.40 eV for its periodic images, with the electrons' permittivity of 5.8 that our DFT code gives in r²SCAN.", "Counted from the valence band's top, as the known error's measurements of such crystals are too, a shift tells as much of that top as of the atom's charge. Counted from the Fermi level, as most spectra are, the line would lie higher by up to that top's real distance from the conduction band. The top is r²SCAN's, whose error differs between kinds of state, so a small shift between two crystals with unlike tops may be the functional's.", "A positive shift is a higher binding energy than the reference's. The initial-state part is from the level's depth in the ground state, and the screening part is positive where the hole is screened less well than in the reference. Satellites, vibrations and surfaces are left out.", "The level's depth is from the crystal's own cell, and the screening part from two runs of the supercell with the same settings, with the hole and without. There the hole's atom is a species of its own, and the others may have softer PAW files.", "The reference was calculated at its measured structure.", "The remaining notes are on the crystal's structure and ground state.", "The gap in r²SCAN is typically 20 to 30% too narrow, by our tests."], "structure": {"cell": {"a": 5.738}, "sites": [["Mg", "1a", 0, 0, 0], ["Zn", "3c", 0, 0.5, 0.5], ["Se", "4e", 0.2562, 0.2562, 0.2562]], "relaxed_in": "r²SCAN", "starting_structure": "an ordered model of a disordered alloy, made by putting other elements into a structure from the Materials Project or the Crystallography Open Database and relaxing it with the learned potential PET-OMat"}, "values": {"binding_energy_from_the_valence_band_top_eV": 49.32, "binding_energy_shift_eV": -0.18, "initial_state_part_eV": -1.39, "screening_part_eV": 1.21, "counted_from": "the valence band's top", "reference_counted_from": "the Fermi level"}, "ground_state": {"method": "r²SCAN", "program": "our DFT code", "energy_above_hull_meV_per_atom": 14, "magnetic_order": "none"}, "run_times": {"this_property": ["Our DFT code, r²SCAN DFPT permittivity and Born charges with their ground state (8 atoms, 5×5×5 k-mesh, 5×5×5 k-mesh for the density and further k-points of its own for the field's response): 28 s on 4 vCPUs (AMD EPYC).", "pydefect, image-charge correction: 2 s on 4 vCPUs (AMD EPYC).", "Its runs, timed or not, include those on its reference."]}}